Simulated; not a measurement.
{"formula": "AgCu2TeO6", "space_group": "C2/c", "property": "band gap and magnetic moments under pressure", "method": {"name": "r²SCAN, from cells of slightly less and more volume with the shape and atoms relaxed, at 0 K", "program": "dft", "known_error": "In our tests of r²SCAN on nine mostly stiff crystals without moments, the gap's dE/d ln V was on average 1.0 eV from the measured one and its dE/dP 7 meV per GPa, though a soft crystal's error per GPa can be many times that, and those tests say nothing of a magnet's slopes."}, "notes": ["The slopes leave out spin–orbit coupling, which can change them.", "The remaining notes are on the crystal's structure and ground state.", "r²SCAN binds monovalent Cu in oxides too weakly against divalent Cu and the metal, by about 0.1 eV for each Cu atom in our test against measurement. So it makes Cu₂O unstable against CuO and Cu, though the real one is stable.", "r²SCAN can choose the wrong magnetic order, or give one to a crystal that really has none."], "caution": "Some of these results are doubtful; see the notes after them.", "values": {"gap_slope_with_pressure_meV_per_GPa": 22.1, "gap_slope_with_log_volume_eV": -1.64, "least_direct_gap_slope_with_log_volume_eV": -0.62, "log_moment_slope_with_log_volume": 0.43, "hydrostatic_bulk_modulus_GPa": 74.4}, "structure": {"cell": {"a": 10.416, "b": 8.236, "c": 6.772, "beta": 110.6}, "sites": [["Ag", "4e", 0, 0.1222, 0.25], ["Cu", "8f", 0.1872, 0.45, 0.1132], ["Te", "4e", 0, 0.7339, 0.25], ["O", "8f", 0.0323, 0.3081, 0.0446], ["O", "8f", 0.1201, 0.0882, 0.7378], ["O", "8f", 0.1596, 0.4129, 0.823]], "relaxed_in": "r²SCAN", "starting_structure": "a calculated one from the Alexandria database"}, "ground_state": {"method": "r²SCAN", "program": "dft", "energy_above_hull_meV_per_atom": 94, "band_gap_eV": 0.45, "band_gap_with_spin_orbit_eV": 0.45, "magnetic_order": "antiferromagnetic"}, "notes_on_the_results": {"notes": ["With 2% less and more volume (steps of 0.02 in ln V), and the shape and atoms relaxed, in the same magnetic order, the pressure changes by +1.48 and −1.50 GPa, which is a bulk modulus of 74.4 GPa. Each 1% of volume changes a by 0.16%, b by 0.30% and c by 0.39%, and the angles too.", "The r²SCAN gap changes by +35 meV when squeezed and by −31 meV when stretched, so dE/d ln V is −1.64 eV and dE/dP is 22.1 meV per GPa.", "The least direct gap changes by +13 meV when squeezed and by −12 meV when stretched, so its dE/d ln V is −0.62 eV and its dE/dP is 8.3 meV per GPa.", "The integral of the spin density's size, which is 0.26 μB per atom, changes by −0.83% when squeezed and by +0.88% when stretched, so d ln m/d ln V is 0.43.", "Its elastic constants didn't settle whether the structure is mechanically stable, and these results are for it with its symmetry kept.", "A slope of under 1 eV in the volume is within the method's error, so even its sign is unsure.", "The remaining notes are on the crystal's structure and ground state.", "Without a U, the gap in r²SCAN of a compound with moments on an open d shell can be several times too narrow."]}, "run_times": {"this_property": ["r²SCAN relaxation in a fixed cell, 9 runs (40 atoms, 72 k-points, spin-polarised): from 43 s (1 step) to 2.7 min (6 steps) on 16 vCPUs, summing to 12 min.", "r²SCAN single point with band energies, 3 runs (40 atoms, 72 k-points, bands at 50 k-points, spin-polarised): 58 s to 2.2 min each on 16 vCPUs, summing to 4.4 min.", "Together these used 4.4 vCPU-hours."]}}